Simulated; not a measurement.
{"formula": "CeIrAlH2", "space_group": "P6_3/mmc", "property": "altermagnetism and spin splitting", "method": {"name": "r²SCAN", "program": "dft", "known_error": "Its classing of a given order agreed with a second analysis for all 137 antiferromagnets in our tests, so it is as sure as the calculated order and structure."}, "notes": ["The values leave out spin–orbit coupling.", "The remaining notes are on the crystal's structure and ground state.", "r²SCAN leaves the 4f electron of trivalent Ce at the Fermi level, which can make an insulator a metal. A partly filled 4f shell has several states in r²SCAN, and a calculation can end in one that is up to 0.1 eV per atom above the lowest.", "r²SCAN can give a metal moments that are too large, or that the real one lacks, and can choose the wrong order."], "caution": "The crystal's structure or ground state is in some doubt; see the notes after the results.", "structure": {"cell": {"a": 4.392, "c": 8.348}, "sites": [["Ce", "2a", 0, 0, 0], ["Ir", "2c", "1/3", "2/3", 0.25], ["Al", "2d", "1/3", "2/3", 0.75], ["H", "4f", "1/3", "2/3", 0.0484]], "relaxed_in": "r²SCAN", "starting_structure": "a calculated one from the Open Quantum Materials Database"}, "values": {"is_altermagnet": false, "largest_spin_moment_within_a_sphere_μB": 0.89, "best_other_order_less_best_altermagnet_meV_per_magnetic_atom": -14}, "ground_state": {"method": "r²SCAN", "program": "dft", "energy_above_hull_meV_per_atom": 76, "magnetic_order": "antiferromagnetic", "kind_of_order_is_decided_in_this_method": false}, "notes_on_the_results": {"notes": ["In the calculated order, spins are parallel out to 4.17 Å, and opposed in 2/3 of the Ce–Ce pairs at 4.39 Å and in 2/3 at 6.06 Å. The real crystal's pattern can be another.", "It isn't an altermagnet, since a translation takes one spin's atoms to the other's, which makes the two spins' bands the same at every k-point. Of the orders that were searched, the best altermagnet lies 14 meV per Ce higher. That compares the best order of each sort on the structure and k-points of the search's rougher runs, and so leaves out what each gains by relaxing.", "The remaining notes are on the crystal's structure and ground state.", "The magnetic order is undecided, since the states that were compared may fill their orbitals differently."]}}